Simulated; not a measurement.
{"material": "Pm-3n Mo₃Si(100) on I4/mcm Nb₅Ge₃(110)", "family": "joints between two conductors", "design": {"substrate": "Nb5Ge3", "film": "Mo3Si", "fit": 1}, "method": "One abrupt interface between two stoichiometric slabs in vacuum, at 0 K, with the film strained to the substrate. Indices are on the axes of each space group's standard setting. Each crystal was relaxed beforehand in r²SCAN+rVV10 in VASP. The learned potential PET-MAD ranked its faces and endings, and with D3 chose the arrangement, and but for magnetic metals and some other magnets set the film's thinning and inner displacements and each slab's far face, which DFT holds as they are. r²SCAN+rVV10 in our DFT code (PAW, 480 eV, dipole correction) relaxed up to 6 Å on each side of the interface, and the same atoms of each slab alone, for up to three pairs of endings. The values are those of the pair with the highest work of separation less the cost of its two cuts, which is the potential's less what the bare slabs gain in DFT.", "check_against_measurements": {"summary": "The works were compared with published values for 30 pairs. The 6 pairs of solid elements, whose values rest on estimated surface energies, were 0.27 J/m² off (root mean square), but the 24 of a metal on a carbide, nitride or boride, mostly measured as liquid drops and then raised by 28% (the median by which the solid metals' calculated surface energies exceed their liquids' measured surface tensions), were 1.3 J/m² too high on average, and their differences hardly beat predicting none (1.15 against 1.26 J/m²). The work functions of 41 faces, nearly all of elements, were 0.31 eV off, and 0.11 eV too low on average. Works between other compounds, and the distance, are unchecked. About a fifth of the library was added after this comparison: most of its magnets, ordered alloys and semimetals, every crystal of over 24 atoms, and those with Pr, Nd or a noble gas.", "properties": {"work of separation": {"bar": "missed, with an error in a change of 1.18 J/m², against a bar of 0.45 and 1.44 for predicting no change", "least_change_taken_as_resolved": "1.45 J/m²"}, "contact potential": {"bar": "missed, with an error in a change of 0.41 eV, against a bar of 0.30 and 0.82 for predicting no change", "least_change_taken_as_resolved": "0.45 eV"}}}, "warnings": ["Nothing tests how far the two crystals would react in time, or whether this interface could be grown. Other faces, endings or oxygen contents can give very different values."], "substrate": {"formula": "Nb5Ge3", "space_group": "I4/mcm", "lattice_lengths_A": [10.162, 10.162, 5.123], "face": "(110)", "cells_in_the_ending": 1, "outer_planes_before_relaxing": "Nb₂Ge, Nb₂ at 1.1 Å, Nb₂Ge₂ at 2.5 Å", "on_the_relaxed_bare_face": "each element's outermost atom lies at a depth of 0.0 Å for Ge and 0.1 Å for Nb", "bare_work_function_eV": 3.91}, "film": {"formula": "Mo3Si", "space_group": "Pm-3n", "lattice_lengths_A": [4.884, 4.884, 4.884], "face": "(100)", "cells_in_the_ending": 1, "outer_planes_before_relaxing": "Mo, Mo₂Si at 1.2 Å, Mo at 2.4 Å", "on_the_relaxed_bare_face": "each element's outermost atom lies at a depth of 0.0 Å for Mo and 0.9 Å for Si", "note": "The lattice lengths are the unstrained crystal's, and the bare levels the strained film's.", "bare_work_function_eV": 4.15}, "fit": "3 cells of Mo₃Si(100) on 2 of Nb₅Ge₃(110), with [010] along [001], in 73.6 Å² and 124 atoms; the film is strained by +4.9% and −1.9% in the plane and −0.4% along its normal", "values": {"work_of_separation_J_per_m2": 4.69, "shortest_distance_across_A": 2.52, "contact_potential_eV": 0.25}, "standard_errors": {}, "definitions": {"work_of_separation_J_per_m2": "The energy to part the interface into two relaxed slabs, with the film still strained.", "shortest_distance_across_A": "The shortest distance between an atom of the substrate and one of the film.", "contact_potential_eV": "The film's work function less the substrate's, on the bare faces that join."}, "search": ["the learned potential PET-MAD, with D3's dispersion, relaxed 48 placings of 6 pairs of endings, and has a work of separation of 4.73 J/m² for this one", "Nb₅Ge₃ ends, before relaxing and in one cell of its face, in Nb₂Ge, Nb₂ at 1.1 Å, Nb₂Ge₂ at 2.5 Å", "Mo₃Si ends, before relaxing and in one cell of its face, in Mo, Mo₂Si at 1.2 Å, Mo at 2.4 Å"], "other_endings": ["in the same DFT with Nb₅Ge₃ ending in Ge, Nb₂Ge at 1.1 Å, Nb₂ at 2.1 Å (the cut goes through a plane of Ge₂, and leaves it partly filled, with Ge), which ranks 0.46 J/m² behind: contact potential −0.44 eV and work of separation 4.18 J/m², with a bare work function of 4.59 eV for Nb₅Ge₃ and Si–Ge nearest across (its joined cell's furthest atom, of Ge, moved 2.23 Å; less sure, for a rearranged joined cell and a rearranged bare slab)", "in the same DFT with Mo₃Si ending in Mo₂Si, Mo at 1.2 Å, Mo₂Si at 2.4 Å, which ranks 0.81 J/m² behind: contact potential +0.73 eV and work of separation 4.04 J/m², with a bare work function of 4.63 eV for Mo₃Si and Si–Nb nearest across (its joined cell's furthest atom, of Nb, moved 0.65 Å)"], "bonding": "shortest distance across 2.52 Å (Mo–Nb, the film's atom first); contacts within 1.17 times their covalent radii and 0.7 Å of both atoms' shortest: Mo–Nb 29.9 per nm² at 2.52–3.08 Å, Mo–Ge 8.1 per nm² at 2.60–2.81 Å, Si–Ge 1.4 per nm² at 2.60 Å, Si–Nb 5.4 per nm² at 2.65–3.11 Å", "structure": {"cell_A": [[5.123, 0.0, 0.0], [0.0, 14.371, 0.0], [0.0, 0.0, 38.4]], "symbols": "Ge Ge Nb Nb Ge Nb Nb Nb Nb Ge Ge Nb Nb Ge Nb Nb Ge Ge Nb Nb Ge Nb Nb Nb Nb Ge Ge Nb Nb Ge Nb Nb Ge Ge Nb Nb Ge Nb Nb Nb Nb Ge Ge Nb Nb Ge Nb Nb Ge Ge Nb Nb Ge Nb Nb Nb Nb Ge Ge Nb Nb Ge Nb Nb Mo Mo Si Mo Mo Mo Si Mo Mo Mo Si Mo Mo Mo Si Mo Mo Mo Si Mo Mo Mo Si Mo Mo Mo Si Mo Mo Mo Si Mo Mo Mo Si Mo Mo Mo Si Mo Mo Mo Si Mo Mo Mo Si Mo Mo Mo Si Mo Mo Mo Si Mo Mo Mo Si Mo", "substrate_atoms": 64, "positions_from_the_learned_potential_A": [[3.84, 0.0, 6.61], [1.28, 0.0, 6.6], [2.57, 5.07, 7.66], [2.57, 2.12, 7.66], [0.0, 3.59, 7.73], [0.0, 1.07, 8.76], [0.0, 6.11, 8.76], [3.85, 3.59, 10.15], [1.27, 3.59, 10.15], [2.56, 5.97, 10.17], [2.56, 1.22, 10.17], [5.12, 6.14, 11.63], [5.12, 1.05, 11.63], [0.0, 3.59, 12.54], [2.56, 2.14, 12.71], [2.56, 5.04, 12.71], [1.28, 0.0, 13.76], [3.84, 0.0, 13.76], [5.06, 5.04, 14.78], [5.07, 2.14, 14.78], [2.45, 3.59, 14.92], [2.53, 1.07, 15.78], [2.53, 6.12, 15.78], [1.02, 3.59, 17.22], [3.6, 3.6, 17.32], [4.82, 6.0, 17.38], [4.81, 1.19, 17.38], [2.18, 6.07, 18.49], [2.18, 1.12, 18.49], [2.19, 3.59, 19.77], [4.74, 2.27, 19.81], [4.74, 4.92, 19.81], [1.28, 7.19, 6.61], [3.85, 7.19, 6.6], [0.01, 12.26, 7.66], [0.0, 9.3, 7.66], [2.56, 10.78, 7.73], [2.56, 8.25, 8.76], [2.57, 13.3, 8.76], [1.29, 10.78, 10.15], [3.83, 10.78, 10.15], [5.12, 13.16, 10.17], [5.12, 8.4, 10.17], [2.56, 13.32, 11.63], [2.56, 8.24, 11.63], [2.56, 10.78, 12.54], [0.0, 9.33, 12.71], [0.0, 12.23, 12.71], [3.84, 7.19, 13.76], [1.28, 7.19, 13.76], [2.62, 12.21, 14.79], [2.62, 9.35, 14.79], [0.02, 10.78, 15.05], [0.16, 8.25, 16.03], [0.17, 13.31, 16.04], [3.91, 10.78, 17.61], [1.35, 10.77, 17.47], [2.79, 13.17, 17.22], [2.79, 8.39, 17.22], [4.55, 13.71, 19.6], [4.55, 7.86, 19.6], [0.2, 10.77, 19.98], [1.95, 8.61, 19.64], [1.95, 12.94, 19.64], [3.49, 8.38, 31.65], [0.86, 8.39, 31.65], [4.73, 5.99, 31.8], [2.17, 5.99, 30.88], [4.73, 7.18, 29.43], [4.73, 4.8, 29.43], [2.17, 8.39, 29.43], [2.17, 5.99, 28.31], [3.45, 8.39, 27.07], [0.89, 8.39, 27.07], [4.73, 5.99, 27.07], [2.17, 5.99, 25.86], [4.74, 7.18, 24.64], [4.73, 4.8, 24.64], [2.17, 8.41, 24.67], [2.16, 6.04, 23.43], [3.47, 8.43, 22.31], [0.89, 8.47, 22.27], [4.74, 6.09, 22.18], [2.18, 6.06, 20.99], [3.49, 3.59, 31.65], [0.86, 3.6, 31.65], [4.73, 1.2, 31.8], [2.17, 1.2, 30.88], [4.73, 2.39, 29.43], [4.73, 0.01, 29.43], [2.17, 3.6, 29.43], [2.17, 1.2, 28.31], [3.45, 3.6, 27.07], [0.89, 3.6, 27.07], [4.73, 1.2, 27.07], [2.17, 1.2, 25.86], [4.73, 2.4, 24.64], [4.74, 0.01, 24.65], [2.17, 3.6, 24.64], [2.16, 1.16, 23.43], [3.46, 3.6, 22.25], [0.87, 3.59, 22.25], [4.74, 1.11, 22.18], [2.18, 1.13, 20.98], [3.49, 13.17, 31.65], [0.86, 13.18, 31.65], [4.73, 10.78, 31.8], [2.17, 10.78, 30.88], [4.73, 11.97, 29.43], [4.73, 9.59, 29.43], [2.17, 13.18, 29.43], [2.17, 10.78, 28.31], [3.45, 13.18, 27.07], [0.89, 13.18, 27.07], [4.73, 10.78, 27.07], [2.16, 10.78, 25.85], [4.72, 11.99, 24.74], [4.72, 9.58, 24.74], [2.17, 13.16, 24.67], [2.14, 10.78, 23.4], [3.47, 13.14, 22.31], [0.89, 13.1, 22.27], [4.71, 10.79, 22.5], [2.82, 10.78, 20.76]], "relaxed_positions_A": [[3.84, 0.0, 6.61], [1.28, 0.0, 6.6], [2.57, 5.07, 7.66], [2.57, 2.12, 7.66], [0.0, 3.59, 7.73], [0.0, 1.07, 8.76], [0.0, 6.11, 8.76], [3.85, 3.59, 10.15], [1.27, 3.59, 10.15], [2.56, 5.97, 10.17], [2.56, 1.22, 10.17], [5.12, 6.14, 11.63], [5.12, 1.05, 11.63], [0.0, 3.59, 12.54], [2.56, 2.14, 12.71], [2.56, 5.04, 12.71], [1.28, 0.0, 13.76], [3.84, 0.0, 13.76], [5.07, 5.04, 14.79], [5.07, 2.14, 14.79], [2.45, 3.59, 14.92], [2.51, 1.06, 15.81], [2.51, 6.12, 15.81], [1.02, 3.59, 17.24], [3.59, 3.59, 17.31], [4.78, 6.0, 17.39], [4.78, 1.19, 17.39], [2.13, 6.08, 18.49], [2.13, 1.11, 18.49], [2.15, 3.59, 19.81], [4.71, 2.25, 19.83], [4.71, 4.94, 19.83], [1.28, 7.19, 6.61], [3.85, 7.19, 6.6], [0.01, 12.26, 7.66], [0.0, 9.3, 7.66], [2.56, 10.78, 7.73], [2.56, 8.25, 8.76], [2.57, 13.3, 8.76], [1.29, 10.78, 10.15], [3.83, 10.78, 10.15], [5.12, 13.16, 10.17], [5.12, 8.4, 10.17], [2.56, 13.32, 11.63], [2.56, 8.24, 11.63], [2.56, 10.78, 12.54], [0.0, 9.33, 12.71], [0.0, 12.23, 12.71], [3.84, 7.19, 13.76], [1.28, 7.19, 13.76], [2.63, 12.2, 14.79], [2.63, 9.35, 14.79], [0.05, 10.78, 15.07], [0.24, 8.25, 16.08], [0.24, 13.31, 16.08], [3.97, 10.78, 17.61], [1.39, 10.78, 17.52], [2.84, 13.17, 17.23], [2.84, 8.39, 17.23], [4.53, 13.71, 19.69], [4.53, 7.85, 19.68], [0.24, 10.78, 20.01], [1.95, 8.6, 19.64], [1.95, 12.96, 19.64], [3.45, 8.38, 31.69], [0.83, 8.38, 31.69], [4.7, 5.99, 31.84], [2.14, 5.99, 30.92], [4.7, 7.18, 29.48], [4.7, 4.8, 29.47], [2.14, 8.39, 29.47], [2.14, 5.99, 28.35], [3.42, 8.39, 27.11], [0.85, 8.38, 27.11], [4.7, 5.99, 27.11], [2.13, 5.99, 25.89], [4.7, 7.18, 24.69], [4.7, 4.79, 24.68], [2.12, 8.4, 24.71], [2.12, 6.03, 23.46], [3.42, 8.43, 22.34], [0.86, 8.46, 22.29], [4.7, 6.06, 22.23], [2.15, 6.07, 21.01], [3.45, 3.59, 31.69], [0.83, 3.59, 31.69], [4.7, 1.2, 31.84], [2.14, 1.2, 30.92], [4.7, 2.39, 29.48], [4.7, 0.01, 29.47], [2.14, 3.6, 29.47], [2.14, 1.2, 28.35], [3.42, 3.59, 27.11], [0.85, 3.59, 27.11], [4.7, 1.2, 27.11], [2.13, 1.2, 25.89], [4.7, 2.39, 24.68], [4.7, 0.01, 24.69], [2.14, 3.59, 24.68], [2.12, 1.16, 23.46], [3.43, 3.59, 22.28], [0.84, 3.59, 22.29], [4.7, 1.13, 22.23], [2.15, 1.12, 21.01], [3.45, 13.17, 31.69], [0.83, 13.18, 31.69], [4.7, 10.78, 31.84], [2.14, 10.78, 30.92], [4.7, 11.97, 29.48], [4.7, 9.59, 29.47], [2.14, 13.18, 29.47], [2.14, 10.78, 28.35], [3.42, 13.18, 27.11], [0.85, 13.17, 27.11], [4.7, 10.78, 27.11], [2.13, 10.78, 25.87], [4.68, 11.99, 24.78], [4.68, 9.57, 24.78], [2.12, 13.16, 24.71], [2.08, 10.78, 23.4], [3.42, 13.13, 22.34], [0.86, 13.1, 22.29], [4.68, 10.78, 22.52], [2.86, 10.78, 20.73]], "largest_force_eV_per_A": 0.079}, "run_times": ["structure search with the learned potential PET-MAD and D3 (124 atoms): 334 s on 16 vCPUs (AMD EPYC).", "r²SCAN+rVV10 relaxation of a slab in our DFT code, 7 runs (60 to 124 atoms): 110 to 620 s each on 16 vCPUs (Intel Xeon).", "r²SCAN+rVV10 single point of a slab in our DFT code, 7 runs (60 to 124 atoms): 52 to 254 s each on 16 vCPUs (Intel Xeon)."]}